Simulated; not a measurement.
{"property": "formation energy and charge levels of a defect in a 2D semiconductor or insulator", "host": "monolayer GeS (puckered)", "formula": "GeS", "defect": "Br on a site of S", "symbol": "Br_S", "series": ["Atoms on a site of S, in monolayer GeS, with what is put in changing", "Monolayers with Br on the site of an anion, with the host changing"], "method": "Plane-wave PAW DFT in our DFT code, on a free-standing monolayer that repeats only in its plane, with no symmetry and no vibrations. r²SCAN+rVV10 made 77 rough relaxations in a cell of 48 sites at one k-point, from different sites, remade bonds, random moves and net spins, and from the lowest neutral shapes among 120 relaxations in a learned potential. The search had no starts from the learned potential PET-MAD. In 3,051 other cases its starts gave a neutral form over 0.1 eV (4% of a typical gap) below the other first starts' in 1.0%, and such a form of another defect in 2.4%. That test covered only neutral states. r²SCAN+rVV10 relaxed the lowest few at each charge in the main cell of 100 sites at Γ, and HSE06, which has no dispersion here, relaxed the lowest few of those, and each charge's shape at the next. r²SCAN+rVV10 also tried HSE06's lowest. rev-vdW-DF2 relaxed only r²SCAN+rVV10's lowest, or failing that HSE06's. Each of these three functionals has its own lattice, which is held. Forces were brought under 0.025 eV/Å. The charges from −2 to +2 were tried. The screened hybrid is a single point on HSE06's structure. It is r²SCAN with a share of exact exchange that follows the sheet's calculated screening, from 12% at short range to 100% at long range. Spin–orbit coupling is only in the values that name it, which are single points with any moment along the normal. Each listed charge's lowest state in the main cell was tested by our DFT code's search for lower electronic states. A charged cell is corrected to a lone defect by our own form of the dielectric-slab correction (after Komsa and others, Phys. Rev. X 4, 031044), with r²SCAN+rVV10's static polarisabilities and the far atoms' potentials.", "lab_check_and_known_error": "This kind missed its lab check for levels, sites and ionisation energies, and passed it for the type of doping. The levels were measured by tunnelling in Mo and W dichalcogenides on substrates, while these sheets are free, and are themselves uncertain by 0.1 to 0.35 eV. With spin–orbit shifts added, HSE06's one-electron levels missed 21 measured depths by 0.30 eV on average (14% of the gap, against a mark of 10%), mostly by being shallower, and ordered 87% of clearly different pairs rightly. Its charge transition levels missed 12 by 0.29 eV (15%), the screened hybrid's by 0.27 (14%), and both ordered only 55% rightly. HSE06 had the measured type of doping in 24 of 26 cases, and the site, shape or spin in 10 of 14, some of them measured on thicker crystals, and two hosts' ionisation energies missed by 3% on average. Before doubtful measurements were set aside those were 25 of 29, 10 of 15 and, for three hosts, 6%. No formation energy was checked against a measurement. In r²SCAN+rVV10, and mostly in Mo and W dichalcogenides, a cell about twice as large moved formation energies and levels by 0.02 eV on average (under 1% of the mean energy or gap), though a shallow carrier's can move by 0.2. In that functional VASP repeated 49 formation energies to 0.02 eV on average (0.7% of their mean size), and 99 levels to under 0.01 eV (0.3% of the gap). In 59 cases from across this kind, a search with three times the starts found an HSE06 state that was over 0.1 eV lower (4% of a typical gap) at 10 of 195 charges, by up to 0.85 eV, though at none in a Mo or W dichalcogenide.", "definitions": "A defect counts as named while its guests stay near their sites and no other atom leaves its own by most of a bond. Other defects of the same atoms, such as swaps, weren't searched in full. Charge transition levels are thermodynamic, between the lowest shapes and spins found at each charge, and include the weakly screened energy of charging a sheet in vacuum. Of the band gaps, only the screened hybrid's and G₀W₀'s have that energy too, so a level just beyond another method's edge (a negative depth) can be inside a free sheet's gap. The screened hybrid's depths can be a few tenths of an eV too large, as its gap is mostly wider than G₀W₀'s and lacks spin–orbit coupling. A substrate or a dielectric would narrow the gap, and make donors and acceptors shallower. A carrier spreads over the cell if its mean weight on the outer half of the atoms is over 60% of that on all. A charge that is only such a carrier isn't counted, and a method that doesn't hold a charge has no value for its levels. A defect that is positive at mid-gap acts as a donor, and one that is negative as an acceptor, while a neutral one may still be a deep trap. There two charges are given where a level lies within 0.1 eV, and a neutral defect's spread carrier counts as given up. The screening length is 2π times the in-plane polarisability. One-electron levels are Kohn–Sham eigenvalues above that method's valence band, aligned by the far atoms with no charge correction. They're among the ten bands on either side of the last filled one, less those that spread over the cell. Without spin or spin–orbit coupling each holds two electrons. HSE06's solid reservoirs have r²SCAN+rVV10's cells, which are scaled to its own minimum unless they hold layers, chains or molecules. In a limit that is rich in one of the host's elements, the monolayer sets the other's, and no further compound is considered. A method in which the monolayer is unstable against its elements has no such limits. Heights count from the bent sheet, and nearest atoms are in Å from the defect's middle, with z along the normal. Moments are Hirshfeld's. A small v is a vacancy.", "notes": ["Br_S(-1) bends or strains the whole cell, so its energy depends on the cell's size.", "At the charge +2, r²SCAN+rVV10 didn't hold a further hole at the defect.", "At the charge -2, HSE06 didn't hold a further electron at the defect, though a run held it with the same atoms as another defect."], "host_values": {"lattice_constants_Å": {"HSE06": [3.543, 4.653], "r²SCAN+rVV10": [3.533, 4.606], "rev-vdW-DF2": [3.67, 4.376]}, "bonds_in_HSE06_Å": {"Ge–S": [2.4, 2.41]}, "band_gap_eV": {"HSE06": 2.46, "screened hybrid": 3.46, "r²SCAN+rVV10": 1.98, "rev-vdW-DF2": 1.65, "r²SCAN+rVV10 with spin–orbit coupling": 1.96, "G₀W₀ from r²SCAN, on HSE06's structure": 3.44}, "valence_band_from_the_vacuum_eV": {"HSE06": -5.59, "screened hybrid": -6.14, "r²SCAN+rVV10": -5.34, "rev-vdW-DF2": -5.16, "r²SCAN+rVV10 with spin–orbit coupling": -5.34}, "static_screening_length_in_r²SCAN+rVV10_Å": 34.8, "carriers_trapped_by_the_perfect_sheet": {"about": "In the same cells and methods, the sheet with no defect was searched for a pair of holes or of electrons that traps itself, from joined atoms and broken bonds, and in HSE06 for a single carrier, from a few distortions. A positive depth means that they are lower trapped than in the band, and a negative one that the state is metastable. No barrier to trapping was calculated, and none of this was checked against a measurement.", "states": [{"carriers": "an electron", "structure_in_HSE06": "No bond is made or broken. The sheet bends by 0.1 Å across the cell. The largest moment is 0.28 μB, on Ge.", "transition": "(0/-1)", "below_the_conduction_band_eV": {"HSE06": -0.33, "screened hybrid": 0.19}}, {"carriers": "two electrons", "structure_in_HSE06": "One S lies 0.87 Å outwards and 0.64 Å sideways from a site of S, with 2 Ge at 2.31 Å. From it, that site's other neighbours are 1 Ge at 3.06 Å. Of the host's atoms, these have drawn apart: Ge–S from 2.41 to 3.12 Å and Ge–S from 2.41 to 3.13 Å. The sheet bends by 0.4 Å across the cell.", "transition": "(0/-2)", "below_the_conduction_band_eV": {"HSE06": -0.29, "screened hybrid": 0.2, "r²SCAN+rVV10": -0.5}}, {"carriers": "a hole", "structure_in_HSE06": "No bond is made or broken. The sheet bends by 0.2 Å across the cell. The largest moment is 0.40 μB, on Ge.", "transition": "(+1/0)", "above_the_valence_band_eV": {"HSE06": -0.45, "screened hybrid": 0.01}}, {"carriers": "two holes", "structure_in_HSE06": "One S lies 0.40 Å outwards and 1.13 Å sideways from a site of S, with 3 Ge at 2.27, 2.50 and 2.58 Å. From it, that site's other neighbours are 1 Ge at 4.03 Å. The sheet bends by 0.5 Å across the cell.", "transition": "(+2/0)", "above_the_valence_band_eV": {"HSE06": -0.61, "screened hybrid": -0.24, "r²SCAN+rVV10": -0.97}}]}, "formation_energy_eV_per_formula_unit": {"HSE06": -0.44, "r²SCAN+rVV10": -0.32, "rev-vdW-DF2": -0.46}}, "formation_energy_when_neutral_eV": {"from solid Br (Cmce) and α-S": {"HSE06": 1.03, "r²SCAN+rVV10": 1.14, "rev-vdW-DF2": 1.09}, "on the two limits": "They are lower bounds, since a guest's own compounds with the host's elements may form first, which can raise them by several eV.", "Ge-rich, with Br from solid Br (Cmce)": {"HSE06": 0.59, "r²SCAN+rVV10": 0.81, "rev-vdW-DF2": 0.62}, "S-rich, with Br from solid Br (Cmce)": {"HSE06": 1.03, "r²SCAN+rVV10": 1.14, "rev-vdW-DF2": 1.09}}, "charge_with_the_Fermi_level_at_mid_gap": {"HSE06": "+1 or 0", "screened hybrid": "+1 or 0", "r²SCAN+rVV10": "+1 or 0", "rev-vdW-DF2": "+1"}, "charges_stable_within_the_gap": {"HSE06": [1, 0, -1], "screened hybrid": [1, 0, -1]}, "charge_transition_levels": [{"transition": "(+1/0)", "from_the_vacuum_eV": {"HSE06": -4.33, "screened hybrid": -4.39, "r²SCAN+rVV10": -4.37, "rev-vdW-DF2": -4.08, "r²SCAN+rVV10 with spin–orbit coupling": -4.37}, "above_the_valence_band_eV": {"HSE06": 1.26, "screened hybrid": 1.75, "r²SCAN+rVV10": 0.97, "rev-vdW-DF2": 1.08, "r²SCAN+rVV10 with spin–orbit coupling": 0.96}, "below_the_conduction_band_eV": {"HSE06": 1.19, "screened hybrid": 1.71, "r²SCAN+rVV10": 1.01, "rev-vdW-DF2": 0.58, "r²SCAN+rVV10 with spin–orbit coupling": 0.99}}, {"transition": "(0/-1)", "from_the_vacuum_eV": {"HSE06": -3.95, "screened hybrid": -4.0, "r²SCAN+rVV10": -3.99, "rev-vdW-DF2": -4.02, "r²SCAN+rVV10 with spin–orbit coupling": -3.99}, "above_the_valence_band_eV": {"HSE06": 1.64, "screened hybrid": 2.14, "r²SCAN+rVV10": 1.35, "rev-vdW-DF2": 1.14, "r²SCAN+rVV10 with spin–orbit coupling": 1.34}, "below_the_conduction_band_eV": {"HSE06": 0.82, "screened hybrid": 1.32, "r²SCAN+rVV10": 0.63, "rev-vdW-DF2": 0.52, "r²SCAN+rVV10 with spin–orbit coupling": 0.61}}], "agreement_of_the_methods": "HSE06, r²SCAN+rVV10 and rev-vdW-DF2 agree on the sign of the formation energy from the elements, and span 0.11 eV, or 10% of the largest. HSE06, screened hybrid, r²SCAN+rVV10 and rev-vdW-DF2 agree on its charge at mid-gap, though a level lies close to there. From the vacuum, the 4 functionals' (+1/0) levels span 0.31 eV, or 13% of HSE06's gap. From the vacuum, the 4 functionals' (0/-1) levels span 0.07 eV, or 3% of HSE06's gap.", "states": [{"charge": 1, "method": "HSE06", "net_spin_μB": 0, "structure": "One Br lies 0.26 Å outwards and 0.10 Å sideways from a site of S, with 3 Ge at 2.73 Å.", "Bader_charges_e": ["Br -0.52"], "one_electron_levels_in_the_gap_eV": {"HSE06": ["2.18: empty, 65% on Ge, 29% on S, 6% on Br", "2.41: empty, 69% on Ge, 28% on S"], "r²SCAN+rVV10 with spin–orbit coupling": ["1.69 (×2): empty", "1.85 (×2): empty"]}, "charge_correction_eV": 0.67, "nearest_atoms": ["Br 0.00 0.00 1.25", "Ge 0.00 -0.89 -1.34", "Ge -2.02 1.83 1.28", "Ge 2.03 1.83 1.28", "S 1.77 -2.38 -0.96", "S -1.77 -2.38 -0.96", "S 1.77 2.27 -1.02", "S -1.77 2.27 -1.02", "Ge 1.77 -3.20 1.34", "Ge -1.77 -3.20 1.34", "S 3.59 0.05 0.99", "S -3.59 0.05 0.99"], "next_states_found": [{"higher_by_eV": {"HSE06": 0.18}, "net_spin_μB": 0, "structure": "One Ge lies 1.19 Å inwards and 1.12 Å sideways from a site of Ge, with 2 S at 2.28 and 2.30 Å, 1 Br at 2.42 Å and 1 Ge at 2.66 Å. One Br lies 1.21 Å outwards and 1.06 Å sideways from a site of S, with 2 Ge at 2.42 and 2.81 Å. From it, that site's other neighbours are 1 Ge at 4.46 Å. Those two sites are 2.41 Å apart. The sheet bends by 0.4 Å across the cell."}]}, {"charge": 0, "method": "HSE06", "net_spin_μB": 1, "structure": "One Ge lies 0.92 Å inwards and 0.86 Å sideways from a site of Ge, with 2 S at 2.38 and 2.40 Å and 1 Ge at 2.72 Å. One Br lies 1.70 Å outwards and 0.52 Å sideways from a site of S, with 1 Ge at 2.46 Å. From it, that site's other neighbours are 1 Ge at 4.45 Å. Those two sites are 2.41 Å apart. The sheet bends by 0.4 Å across the cell.", "largest_moments_μB": ["Ge 0.38", "Ge 0.31", "S 0.06"], "Bader_charges_e": ["Ge +0.72", "Br -0.56"], "one_electron_levels_in_the_gap_eV": {"HSE06": ["0.34: up, filled, 68% on Ge, 26% on S, 5% on Br", "1.62: down, empty, 74% on Ge, 22% on S"], "r²SCAN+rVV10 with spin–orbit coupling": ["0.31: filled", "1.17: empty"]}, "nearest_atoms": ["Ge -0.62 0.25 0.35", "Br 1.13 -0.52 2.83", "S -1.10 1.84 -1.36", "S -2.79 -0.73 0.62", "Ge 2.84 1.07 2.04", "Ge 0.48 -1.44 -1.47", "S 2.32 1.45 -0.36", "S 2.28 -2.71 -0.64", "Ge -4.50 0.93 1.07", "S -2.89 3.96 0.94", "Ge -1.17 -3.71 1.11", "S 0.60 4.01 1.10", "Ge -2.96 -1.58 -1.61", "S 4.38 -0.68 1.39", "Ge 2.32 -3.77 1.54", "Ge 0.85 3.23 -1.16"], "next_states_found": [{"higher_by_eV": {"HSE06": 0.18}, "net_spin_μB": 1, "structure": "One Br lies 0.28 Å outwards and 0.18 Å sideways from a site of S, with 2 Ge at 2.62 Å. From it, that site's other neighbours are 1 Ge at 3.29 Å. The sheet bends by 0.3 Å across the cell."}]}, {"charge": -1, "method": "HSE06", "net_spin_μB": 0, "structure": "One Br lies 1.89 Å outwards and 0.73 Å sideways from a site of S, with 1 Ge at 2.45 Å. From it, that site's other neighbours are 2 Ge at 3.27 and 4.45 Å. Of the host's atoms, these have drawn together: Ge–Ge from 3.91 to 2.72 Å. The sheet bends by 0.5 Å across the cell.", "Bader_charges_e": ["Br -0.58"], "one_electron_levels_in_the_gap_eV": {"HSE06": ["1.01: filled, 80% on Ge, 18% on S"], "r²SCAN+rVV10 with spin–orbit coupling": ["0.94 (×2): filled"]}, "charge_correction_eV": 0.72, "nearest_atoms": ["Br 0.36 0.00 3.22", "Ge -1.70 0.96 0.88", "Ge -0.55 -0.49 -1.11", "Ge 1.91 1.66 2.31", "S 1.33 2.04 -0.09", "S 1.26 -2.01 -0.41", "Ge -2.15 -2.94 1.09", "S -3.84 -0.20 0.79", "S 3.46 -0.04 1.59", "S -2.10 2.36 -1.12", "Ge 1.32 -3.14 1.68", "S -2.12 -2.39 -1.22"]}], "lowest_neutral_shapes_of_the_search": [{"method": "r²SCAN+rVV10, roughly, in the small cell", "above_the_lowest_eV": 0.0, "net_spin_μB": 1, "structure": "One Ge lies 0.96 Å inwards and 0.83 Å sideways from a site of Ge, with 2 S at 2.39 Å and 1 Ge at 2.70 Å. One Br lies 1.54 Å outwards and 0.45 Å sideways from a site of S, with 1 Ge at 2.49 Å. From it, that site's other neighbours are 1 Ge at 4.25 Å. Those two sites are 2.40 Å apart. The sheet bends by 0.3 Å across the cell."}, {"method": "r²SCAN+rVV10, roughly, in the small cell", "above_the_lowest_eV": 0.1, "net_spin_μB": 1, "structure": "One Br lies 0.65 Å outwards and 0.11 Å sideways from a site of S, with 2 Ge at 2.61 Å. From it, that site's other neighbours are 1 Ge at 3.60 Å."}, {"method": "r²SCAN+rVV10, roughly, in the small cell", "above_the_lowest_eV": 0.12, "net_spin_μB": 1, "structure": "One Br lies 0.23 Å outwards and 0.15 Å sideways from a site of S, with 2 Ge at 2.61 and 2.63 Å. From it, that site's other neighbours are 1 Ge at 3.21 Å."}, {"method": "r²SCAN+rVV10, roughly, in the small cell", "above_the_lowest_eV": 0.29, "net_spin_μB": 1, "structure": "One Br lies 0.90 Å outwards and 0.75 Å sideways from a site of S, with 1 Ge at 2.57 Å. From it, that site's other neighbours are 2 Ge at 3.25 Å. The sheet bends by 0.2 Å across the cell."}], "run_times": ["r²SCAN+rVV10 single point in our DFT code (48 atoms): 17 s on 4 vCPUs (AMD EPYC).", "r²SCAN+rVV10 rough relaxations of the search, up to eight in turn, in our DFT code, 16 runs (48 atoms): 55 to 2,325 s each on 4 vCPUs (AMD EPYC 9755).", "relaxations with a learned potential, and not DFT (48 atoms): 7 s on one shared H100.", "r²SCAN+rVV10 single point in our DFT code, 5 runs (100 atoms): 32 to 116 s each on 16 vCPUs (AMD EPYC, AMD EPYC 9755, Intel Xeon).", "r²SCAN+rVV10 relaxation in our DFT code, 10 runs (100 atoms): 90 to 280 s each on 16 vCPUs (AMD EPYC 9755, Intel Xeon 6975P-C).", "HSE06 single point in our DFT code (100 atoms): 12 s on one H200.", "HSE06 relaxation in our DFT code, 14 runs (100 atoms): 11 to 31 s each on one H100.", "HSE06 search for a lower electronic state in our DFT code, 3 runs (100 atoms): 29 to 34 s each on one H100.", "r²SCAN+rVV10 search for a lower electronic state in our DFT code, 3 runs (100 atoms): 170 to 292 s each on 16 vCPUs (AMD EPYC 9755, Intel Xeon 6975P-C).", "screened hybrid single point in our DFT code (100 atoms): 23 s on one H200.", "screened hybrid single point with a search for a lower electronic state in our DFT code, 3 runs (100 atoms): 30 to 71 s each on one H100.", "rev-vdW-DF2 single point in our DFT code (100 atoms): 49 s on 16 vCPUs (Intel Xeon).", "rev-vdW-DF2 relaxation with a search for a lower electronic state in our DFT code, 3 runs (100 atoms): 93 to 263 s each on 16 vCPUs (AMD EPYC 9755, Intel Xeon 6975P-C).", "r²SCAN+rVV10 spin–orbit single point in our DFT code (100 atoms): 9 s on one H200.", "r²SCAN+rVV10 spin–orbit single point with a search for a lower electronic state in our DFT code, 3 runs (100 atoms): 12 to 25 s each on one H100."]}